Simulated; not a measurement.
{"defect": "a vacancy of O", "place": "6.8 Å from the electrode's outer plane at interface 1, in the monoclinic HfO₂", "stack": "monoclinic HfO₂(010) between Mo(110) electrodes with 5.6 more O per nm²", "series": ["A vacancy of O (4-fold in the interior), in a stack of monoclinic HfO₂(010) between Mo(110) electrodes with 5.6 more O per nm², by its depth"], "model": "The clean cell has 255 atoms and an area of 107 Å², with sides of 10.6 and 10.2 Å. It repeats the electrode and the oxide with no vacuum, so it's a shorted capacitor with two interfaces, whose outer planes of metal are 21.5 Å apart. The electrode is 5 atomic planes of bcc Mo(110). It's strained by +2.5% and −1.0% in the plane, to fit the oxide, which has r²SCAN's lattice. The oxide has 6 O atoms beyond its formula for each interface. From interface 1 to 2, its planes of 8 cations have 14, 16, 16, 16, 16, 16, 16 and 14 O atoms before, between and after them. The learned potential PET-MAD annealed its faces from 2200 K, with springs that kept the electrode whole and the layers from mixing. r²SCAN took the lowest of 3 such stacks, tried 14 local disturbances on it (none of the last round lowered it by over 0.06 eV), and relaxed its atoms and period. It is one model, and a real interface has many structures.", "method": "Plane-wave PAW DFT, with waves that fade out about a cutoff of 510 eV and end at 561, a shifted 2×2×1 k-mesh and 0.2 eV of Gaussian smearing, extrapolated to none. The meta-GGA r²SCAN and the screened hybrid HSE06 each relaxed all the atoms, and the meta-GGA LAK is a single point on r²SCAN's structures. Each functional's last run had a search for lower electronic states, and a free spin unless a note says otherwise. A hybrid gives the oxide the widest gap of these, and is the least suited to the metal. The learned potential PET-MAD relaxed 11 starts at this site. r²SCAN relaxed 1 of the resulting forms and the unrelaxed site, and then the lowest with its ions moved as for a higher and a lower charge. HSE06 began from r²SCAN's lowest, from any near rival of another charge, from the unrelaxed site, and with those moves if a level lay near the Fermi level. Before r²SCAN's lowest form was chosen, another learned potential relaxed 64 distortions of the best so far, which gave no new form to try. The lattice is the clean stack's. Every formation energy includes r²SCAN's step to a 4×4×1 mesh, which is −0.00 eV. The oxide's band edges are its bulk's in the same functional, lined up by the potential at its inner atoms. The cell is neutral, so any charge on the defect comes from the electrodes, whose Fermi level sets it. Every value is for this cell's 9.4 × 10¹³ defects per cm², with no correction to a lone defect. Inside the oxide that density favours smaller charges, lowers a positive defect's levels and raises a negative one's. No value has vibrations or temperature.", "known_errors": "Against 10 measured barriers for electrons, in stacks with stoichiometric interfaces, HSE06 was 1.34 eV off on average (42% of their size), mostly too low. That failed our check, as it did no better between like cases than predicting no change. Against 8 measured barriers for electrons, in stacks with oxidised interfaces, HSE06 was 0.80 eV off on average (25% of their size), mostly too low. That failed our check, as it did no better between like cases than predicting no change. A defect's shift of the barrier had the measured sign in 9 of 9 cases in HSE06, as a median over sites, though 7 of those medians were under 0.1 eV. No formation energy or size of a shift was checked. Where this model's barriers differ from a real gate's, a defect inside the oxide can take another charge there, and its energy differs by about its charge times that. In r²SCAN, doubling the cell's area (at one k-point) lowered the formation energies of charged defects inside the oxide by 0.07 to 0.21 eV in HfO₂ (four cases, averaging 3.5% of their mean size) and by 0.4 to 0.5 eV in SiO₂ (three, 23%). It moved two in amorphous Al₂O₃ by −0.1 and +0.7 eV, the second of which had rebuilt the small cell's glass, and two at an interface by up to 0.06 eV. A harder search, from other random starts, agreed within 0.02 eV in 22 of 23 sampled cases, and lowered one O vacancy in a glass by 1.4 eV (23%). Both used only PET-MAD. Further starts from another learned potential lowered 5 of 50 cases by over 0.1 eV, by a median of 0.4 eV (19%) and up to 4.8, and the method says whether this case had those. No search annealed, so a lower form can still be missed, above all in a glass.", "conventions": "A formation energy exchanges atoms with O₂ molecules. Edges and peaks count from the Fermi level, and the near atoms' places from the defect, with z rising through the oxide from interface 1 to 2. The barrier runs from the Fermi level to the oxide's conduction edge, and HSE06's is for its own relaxed stack. The bands' shift fades towards a far electrode because the two are shorted. A peak is one in the density of Kohn–Sham states on the oxide's atoms near the defect, between −5 and +2.8 eV, and isn't a charge transition level. An orbital of both spins that lay wholly on those atoms would count as two states. The defect's charge state counts from the clean site, and is inferred from the count of electrons, the spin and the electrode's gain of Bader electrons, where those agree. Other charge states are given if they were found within 0.7 eV in r²SCAN, or 0.35 in HSE06. The electrode's gain is a tenth to four fifths of the charge, since the oxide's polarisation offsets part of it, and its outer layer can take part. The energy of moving this site's O atom elsewhere is the vacancy's formation energy plus that of the O in its new place, in a separate cell with r²SCAN's structure, so the two don't interact. A negative scavenging energy means that the electrode's interior would take it. An O that is added at the interface often takes another's site and pushes that one along it or into the oxide, so its energy depends on this model's structure.", "the_site_in_the_clean_stack_in_r²SCAN": [{"atom": "O121", "bonds_angstrom": ["Hf 2.15", "Hf 2.17", "Hf 2.24", "Hf 2.24"], "bader_charge": -1.39}], "formation_energy_eV": {"HSE06": 6.47, "LAK": 6.69, "r²SCAN": 6.76}, "inferred_charge_state": {"HSE06": "0", "LAK": "0", "r²SCAN": "0"}, "scavenging_energies_eV": {"between the electrode's inner atoms": {"HSE06": 5.97, "LAK": 6.02, "r²SCAN": 5.91}}, "moving_its_O_to_the_nearer_interface_eV": {"HSE06": 2.79, "LAK": 2.87, "r²SCAN": 2.86}, "electron_barrier_of_the_clean_interface_eV": {"HSE06": 1.67, "LAK": 1.47, "r²SCAN": 1.32}, "agreement_of_the_functionals": {"formation_energy": "the same sign in all, with a spread of 0.29 eV, or 4% of its mean size"}, "relaxed_structure": {"HSE06": {"bonds_angstrom": {"Hf135": {"O119": 2.04, "O143": 2.08, "O131": 2.13, "O146": 2.15, "O124": 2.23, "O151": 2.26}, "Hf109": {"O93": 2.02, "O117": 2.07, "O103": 2.16, "O104": 2.16, "O98": 2.19, "O124": 2.24}, "Hf137": {"O129": 2.04, "O153": 2.04, "O125": 2.12, "O141": 2.13, "O151": 2.15, "O147": 2.25}, "Hf115": {"O131": 2.01, "O107": 2.07, "O103": 2.1, "O125": 2.14, "O118": 2.16, "O99": 2.23}}, "distances_across_the_vacancy_angstrom": {"Hf135–Hf115": {"now": 3.37, "clean": 3.4}, "Hf137–Hf115": {"now": 3.45, "clean": 3.44}, "Hf135–Hf137": {"now": 3.47, "clean": 3.46}, "Hf135–Hf109": {"now": 3.45, "clean": 3.47}, "Hf109–Hf115": {"now": 3.54, "clean": 3.55}, "Hf109–Hf137": {"now": 4.1, "clean": 4.08}}, "largest_move_of_a_host_atom_angstrom": {"within 5 Å": 0.05, "beyond": 0.02}, "near_atoms_angstrom": {"Hf135": [1.21, -1.39, 1.07], "Hf109": [1.28, 0.84, -1.57], "Hf115": [-1.41, -1.39, -1.05], "Hf137": [-1.38, 0.87, 1.55], "O103": [-0.13, -0.53, -2.47], "O131": [-0.51, -2.45, 0.41], "O125": [-2.61, -0.01, 0.07], "O124": [2.63, -0.04, 0.01], "O151": [-0.16, -0.53, 2.63], "O117": [1.28, 2.55, -0.4], "O141": [0.36, 1.91, 2.2], "O129": [-1.38, 2.6, 0.47], "O119": [2.15, -2.46, -0.39], "O93": [0.29, 1.93, -2.95], "O146": [2.49, -0.51, 2.56], "O105": [-2.3, 1.93, -2.08], "O98": [2.52, -0.5, -2.78], "O99": [-2.77, -0.47, -2.56], "O147": [-2.82, -0.52, 2.59], "O143": [1.17, -3.13, 2.21], "O118": [-3.18, -2.45, -0.39], "O107": [-1.6, -3.05, -2.29], "O104": [3.05, 1.89, -2.24], "O153": [-2.29, 1.9, 3.07]}}, "r²SCAN": {"bonds_angstrom": {"Hf135": {"O119": 2.04, "O143": 2.08, "O131": 2.13, "O146": 2.15, "O124": 2.22, "O151": 2.24}, "Hf109": {"O93": 2.02, "O117": 2.07, "O103": 2.16, "O104": 2.17, "O98": 2.19, "O124": 2.23}, "Hf137": {"O153": 2.04, "O129": 2.04, "O125": 2.11, "O141": 2.13, "O151": 2.15, "O147": 2.25}, "Hf115": {"O131": 2.01, "O107": 2.07, "O103": 2.1, "O125": 2.15, "O118": 2.17, "O99": 2.22}}, "distances_across_the_vacancy_angstrom": {"Hf135–Hf115": {"now": 3.37, "clean": 3.39}, "Hf137–Hf115": {"now": 3.44, "clean": 3.43}, "Hf135–Hf109": {"now": 3.43, "clean": 3.45}, "Hf135–Hf137": {"now": 3.47, "clean": 3.46}, "Hf109–Hf115": {"now": 3.53, "clean": 3.54}, "Hf109–Hf137": {"now": 4.09, "clean": 4.07}}, "largest_move_of_a_host_atom_angstrom": {"within 5 Å": 0.06, "beyond": 0.02}}}, "electrons": {"HSE06": {"oxide_edges_nearest_the_defect_in_the_clean_stack_eV": {"valence": -4.04, "conduction": 1.64}, "those_edges_as_the_layer_of_defects_shifts_them_eV": {"valence": -4.04, "conduction": 1.64}, "peaks_that_it_adds_in_that_gap": [{"eV": -0.98, "state": "filled", "states_on_the_near_atoms": 1.8, "mostly_on": ["Hf135", "Hf109", "Hf115", "Hf137"]}], "bader_electrons_gained_by_the_electrode": 0.0, "bader_charges": {"Hf135": 2.05, "Hf109": 2.54, "Hf137": 2.62, "Hf115": 2.57}, "their_changes_from_the_clean_stack": {"Hf135": -0.72, "Hf109": -0.22, "Hf137": -0.15, "Hf115": -0.2}, "spin_on_the_near_atoms_muB": 0.0, "shift_of_the_oxide's_bands_eV_by_distance_from_that_interface": {"4 Å": 0.0, "8 Å": 0.0, "12 Å": 0.01, "15 Å": 0.0, "17 Å": 0.0}}, "LAK": {"oxide_edges_nearest_the_defect_in_the_clean_stack_eV": {"valence": -3.37, "conduction": 1.44}, "those_edges_as_the_layer_of_defects_shifts_them_eV": {"valence": -3.36, "conduction": 1.44}, "peaks_that_it_adds_in_that_gap": [{"eV": -0.78, "state": "filled", "states_on_the_near_atoms": 1.8, "mostly_on": ["Hf135", "Hf109", "Hf115", "Hf137"]}], "bader_electrons_gained_by_the_electrode": 0.0, "bader_charges": {"Hf135": 2.01, "Hf109": 2.55, "Hf137": 2.63, "Hf115": 2.59}, "their_changes_from_the_clean_stack": {"Hf135": -0.77, "Hf109": -0.22, "Hf137": -0.15, "Hf115": -0.19}, "spin_on_the_near_atoms_muB": 0.0, "shift_of_the_oxide's_bands_eV_by_distance_from_that_interface": {"4 Å": 0.0, "8 Å": 0.0, "12 Å": 0.01, "15 Å": 0.0, "17 Å": 0.0}}, "r²SCAN": {"oxide_edges_nearest_the_defect_in_the_clean_stack_eV": {"valence": -3.29, "conduction": 1.29}, "those_edges_as_the_layer_of_defects_shifts_them_eV": {"valence": -3.29, "conduction": 1.29}, "peaks_that_it_adds_in_that_gap": [{"eV": -0.68, "state": "filled", "states_on_the_near_atoms": 1.8, "mostly_on": ["Hf135", "Hf109", "Hf115", "Hf137"]}], "bader_electrons_gained_by_the_electrode": 0.0, "bader_charges": {"Hf135": 2.05, "Hf109": 2.48, "Hf137": 2.56, "Hf115": 2.51}, "their_changes_from_the_clean_stack": {"Hf135": -0.68, "Hf109": -0.24, "Hf137": -0.16, "Hf115": -0.21}, "spin_on_the_near_atoms_muB": 0.0, "shift_of_the_oxide's_bands_eV_by_distance_from_that_interface": {"4 Å": 0.0, "8 Å": 0.0, "12 Å": 0.01, "15 Å": 0.0, "17 Å": 0.0}}}, "run_times": ["search of the defect's forms with the learned potential PET-MAD, 3 runs (254 to 256 atoms): 115 to 417 s each on 16 vCPUs (AMD EPYC, Intel Xeon).", "relaxation with r²SCAN, 16 runs (255 to 256 atoms): 154 to 708 s each on 16 vCPUs (AMD EPYC, Intel Xeon).", "single point with r²SCAN, 8 runs (254 to 256 atoms): 266 to 1,322 s each on 32 vCPUs (AMD EPYC, Intel Xeon).", "relaxation with r²SCAN, 4 runs (254 atoms): 417 to 1,890 s each on 32 vCPUs (AMD EPYC, Intel Xeon).", "relaxations with a learned potential, and not DFT, 3 runs (254 to 256 atoms): 11 to 14 s each on one shared H100.", "single point with HSE06, 2 runs (254 to 255 atoms): 233 to 253 s each on one H100.", "relaxation with HSE06, 4 runs (254 to 255 atoms): 40 to 181 s each on one H200.", "single point with HSE06, 3 runs (255 to 256 atoms): 215 to 344 s each on one H200.", "single point with LAK, 4 runs (254 to 256 atoms): 1,232 to 1,658 s each on 32 vCPUs (AMD EPYC).", "survey of an interstitial's places with the learned potential PET-MAD, 2 runs (256 atoms): 97 to 114 s each on 16 vCPUs (Intel Xeon).", "single point with PBEsol, 3 runs (255 to 256 atoms): 464 to 659 s each on 32 vCPUs (AMD EPYC)."]}